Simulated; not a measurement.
{"fragment": "Al(CH3CH(CH2)CH3)3", "formula": "AlC12H27", "covered_by": "CH3CH(CH2)CH3*, 3 in the cell, or 1.8 a nm²", "abbreviations": {"CH3CH(CH2)CH3": "isobutyl, C4H9"}, "face": "NiAl(110)", "about": "Part of a network of reactions for the thermal atomic layer deposition of NiAl on itself. The slab was cut from the crystal at rev-vdW-DF2's lattice (a = 2.881 Å), and is 6.2 Å thick, with its lowest 50% of atoms held and Al and Ni outermost. In rev-vdW-DF2 it had the lowest surface energy of 8 endings of 5 low-index faces that aren't polar, each in its smallest cell, at chemical potentials midway between those of the film's equilibria with its two neighbouring solids. In rev-vdW-DF2's tests of this slab with Cl, CO and an adatom, a finer k-mesh than the energies' moved an energy of adsorption by up to 0.02 eV (1.2%), a wider cell (where the site was the same) by 0.01 eV (1.1%), and more held layers by 0.04 eV (2.9%), where the percentages are of those energies' mean size.", "method": "Plane-wave PAW DFT in our DFT code. rev-vdW-DF2 made the structures and vibrations, from starts that learned potentials proposed, and r²SCAN+rVV10, optB88-vdW and RPBE are single points on those structures. optB88-vdW is close kin to rev-vdW-DF2, so their agreement shows little. RPBE has no dispersion, so it binds large fragments too weakly, to the slab and to each other. A star marks what is adsorbed. Energies are electronic, with no zero-point energy unless they say so. PET-MAD ran with D3 dispersion. The slab is Al56Ni56, with its lowest 56 atoms held, in a cell of 1.64 nm² by 27.5 Å, with a dipole correction. Its k-mesh is 2×2 shifted for structures and 3×3 for energies, which are extrapolated from a Gaussian smearing of 0.2 eV. Each energy had a search for lower electronic states. rev-vdW-DF2's also tested for a magnet, and the other methods have spin only where it found one. In a bond or a structure the slab's atoms are marked (s) and the layer's (l), and z is from the slab's highest atom under the layer alone. Atoms count as bonded within 1.22 times the sum of their covalent radii plus 0.1 Å, and hollows of different stacking aren't told apart. Wavenumbers are with the slab held still, so by the reduced mass the stretch of a bond to one of its atoms is too low, by up to about half where that atom is much the lighter. The layer is held still too, so the stretch of a heavy atom's bond to one of its light atoms can be several times too low. The layer's copies are spectators, and whatever the equation names is added to them. Every structure has that same count, which stay whole on the slab but are arranged anew, and its energy is taken against the layer alone, as its own search arranged it, which needn't be the lowest way. What is added can squeeze the spectators into the rest of a small cell, which can cost more than on a wide face at this coverage. Only a metal atom that is added, bare or in a complex, may bond to spectators, and not if one of its ligands is their like. Any other bond to one counts as another species, and so as another step. Whether such a layer would form, or last at a process's temperature, isn't tested here.", "the_layer_alone_in_rev-vdW-DF2": {"copies_by_their_bonds": {"C to 1 Al": 2, "C to 1 Al and 1 Ni": 1}}, "known_errors": ["Against 9 binding energies of H, O and small molecules on Ru, Rh and Ir, derived from measurements, the mean absolute error was 0.33 eV (29% of the mean size) in rev-vdW-DF2, 0.49 (43%) in r²SCAN+rVV10, 0.33 (29%) in optB88-vdW and 0.29 (25%) in RPBE. In rev-vdW-DF2, all of them were too strong. RPBE's error is mostly that of NH₃ and two alkanes, which it binds too weakly or not at all. In rev-vdW-DF2, 7 differences between them of over 0.2 eV (0.61 on average) were 25% off, and 100% had the right sign. So rev-vdW-DF2 missed our pass mark (0.2 eV and 25%, with differences under 50% off and 85% right in sign). Trends between faces are barely tested. No measured case had a halogen, a precursor or a large ligand, or was on Mo or a compound.", "In all 26 whole reactions that were checked against tabulated enthalpies (of metal halides, carbonyls and RuO₄), all four methods put the way from the gaseous precursor to the film too far uphill, by a mean 1.6 to 1.9 eV a molecule (47% to 57% of the mean size). Their spread doesn't show this error, and how it's shared among the steps is unknown.", "That check is of clean faces. Among spectators only two values were checked, water's binding among O on Ru and CO's barrier to burning among O on Rh (with 0.44 of a layer, against the measured 0.5), and the mean absolute error was 0.18 eV (20% of the mean size) in rev-vdW-DF2, 0.33 (37%) in r²SCAN+rVV10, 0.18 (21%) in optB88-vdW and 0.27 (30%) in RPBE. These are too few for a pass.", "A lower arrangement may exist. A fragment that is no step's reactant has seldom had such a start.", "Of 161 random states and tops on covered faces, a search twice as long from another seed found one lower by over 0.1 eV for 29 (18%), by 1.12 eV at most, and only a higher one for 25. It found one for 1 of the 2 that had none.", "In 14 random cases with no spin in the narrower cells, VASP's r²SCAN+rVV10 gave the saddles' heights over their two ends within 0.008 eV of this program's on average (1.0% of their mean size), and 0.04 eV at worst."], "search": "The learned potential PET-MAD relaxed 56 starts, and then 48 changes to the lowest. The starts brought the free molecule down onto the layer or into a hole in it, or took its poses from the clean face, so a lower form may lie behind a barrier. One more had DFT's state on the clean face, held while the spectators settled. Another learned potential relaxed the lowest again. DFT relaxed 6 of the proposed structures.", "reaction": "Al(CH3CH(CH2)CH3)3(g) → Al(CH3CH(CH2)CH3)3*", "its_energy_eV": {"covered": {"rev-vdW-DF2": -1.38, "r²SCAN+rVV10": -1.37, "optB88-vdW": -1.73, "RPBE": 1.06, "range": "2.79 eV, 201% of their mean size (0.36 eV without RPBE)", "signs": "differ, but only by RPBE's"}}, "entrance": "PET-MAD pressed the molecule through the layer onto the slab and lifted it off in several ways, and DFT relaxed only the highest point of the lowest one or two, with the height of its centre held and springs that keep its bonds from stretching far, which can raise it. A point whose layer then moved by over 0.8 Å is passed over, so the easiest way in may be lower. It lay 6.0 Å from the slab, and at -0.11 eV against the free molecule in rev-vdW-DF2. So no clear barrier over the gas was seen, but the potential may hide one further in. The layer moved by up to 0.3 Å in that relaxation, so a point further in may lie higher.", "in_rev-vdW-DF2": {"bonded": "Al to 1 Al and 1 Ni", "bonds_to_the_slab_Å": {"Al1–Ni(s)": [2.67], "Al1–Al(s)": [3.13]}, "own_bonds_Å": {"Al1–C2": 2.03, "C2–C5": 1.52, "C5–C7": 1.53, "C5–C11": 1.52, "Al1–C15": 2.05, "C15–C18": 1.54, "C18–C20": 1.53, "C18–C24": 1.53, "Al1–C28": 2.05, "C28–C31": 1.55, "C31–C33": 1.53, "C31–C37": 1.53}, "bader_charge_e": -0.16, "bader_charges_e": {"Al1": 2.12, "C2": -0.62, "C5": 0.07, "C7": 0.01, "C11": 0.01, "C15": -0.65, "C18": 0.08, "C20": 0.02, "C24": 0.01, "C28": -0.65, "C31": 0.08, "C33": 0.02, "C37": 0.02}, "work_function_eV": {"the_layer_alone": 4.25, "with_it": 4.42}, "wavenumbers_cm-1": "36 47 60 67 72 73 77 82 90 97 109 122 122 137 159 185 200 223 238 242 246 263 272 274 298 333 345 367 377 396 403 411 422 541 548 571 600 607 641 800 804 810 883 893 896 926 930 931 935 940 944 978 993 997 1032 1042 1048 1134 1137 1139 1147 1148 1152 1172 1180 1188 1250 1275 1289 1291 1297 1301 1335 1338 1341 1353 1355 1359 1366 1377 1388 1423 1425 1427 1429 1432 1433 1438 1441 1444 1448 1450 1451 2571 2826 2831 2838 2849 2875 2883 2885 2894 2900 2906 2919 2920 2924 2928 2964 2968 2971 2972 2974 2979 2984 2990 3000 3013 3023 3027", "to_the_nearest_spectators_Å": ["H38–H(l) 2.05", "H23–H(l) 2.19", "H17–H(l) 2.61"], "structure_Å": "Al1 0.00 0.00 2.36; C2 -1.03 -1.59 3.08; H3 -0.52 -2.52 2.75; H4 -0.79 -1.53 4.17; C5 -2.53 -1.78 2.93; H6 -2.75 -1.87 1.83; C7 -3.02 -3.08 3.57; H8 -4.10 -3.25 3.37; H9 -2.88 -3.06 4.66; H10 -2.46 -3.94 3.18; C11 -3.33 -0.58 3.42; H12 -3.08 0.34 2.86; H13 -4.41 -0.74 3.31; H14 -3.13 -0.37 4.49; C15 -0.74 1.78 3.05; H16 -1.43 1.46 3.86; H17 -1.42 2.26 2.32; C18 0.21 2.84 3.63; H19 1.12 2.91 2.99; C20 0.66 2.44 5.04; H21 -0.22 2.41 5.71; H22 1.12 1.45 5.06; H23 1.37 3.16 5.47; C24 -0.43 4.23 3.66; H25 -0.72 4.56 2.64; H26 0.25 4.99 4.08; H27 -1.34 4.22 4.28; C28 1.97 -0.22 2.89; H29 2.69 -0.68 2.18; H30 2.32 0.83 2.96; C31 2.17 -0.96 4.23; H32 1.29 -0.81 4.88; C33 2.34 -2.47 4.00; H34 1.50 -2.88 3.42; H35 3.26 -2.66 3.42; H36 2.41 -3.02 4.95; C37 3.39 -0.41 4.98; H38 4.28 -0.48 4.33; H39 3.60 -0.97 5.90; H40 3.26 0.65 5.24; Al(s) 1.73 -1.10 0.00; Ni(s) -0.56 -0.24 -0.24; H(l) 6.23 -1.11 4.53; H(l) 2.96 3.83 4.11; H(l) -3.80 3.33 2.26"}, "notes": ["So that value says nothing of the layer's effect, and isn't given."], "doubts": ["Some of these results are doubtful; see the notes after them."], "notes_on_the_results": {"doubts": ["In rev-vdW-DF2 1 of 6 starts of Al(CH3CH(CH2)CH3)3* didn't stay as they were. The lowest of those became Al(CH3CH(CH2)CH3)2* + CH3CH(CH2)CH3*, 0.01 eV below the given state, which may be short-lived."]}, "run_times": ["a search for a fragment's layers with the learned potential PET-MAD (255 atoms): 14,221 s on 16 vCPUs (Intel Xeon).", "anneals by molecular dynamics, and relaxations with a learned potential, and not DFT (151 atoms): 78 s on one shared H100.", "relaxations with a learned potential, and not DFT, 2 runs (151 to 191 atoms): 2 to 3 s each on one shared H100.", "rev-vdW-DF2 relaxation of a slab in our DFT code, 10 runs (151 to 191 atoms): 219 to 1,387 s each on 16 vCPUs (AMD EPYC, Intel Xeon).", "rev-vdW-DF2 single point on a slab in our DFT code, with a search for lower electronic states, 5 runs (151 to 191 atoms): 80 to 860 s each on 16 vCPUs (AMD EPYC, Intel Xeon).", "a search for a fragment's poses with the learned potential PET-MAD (152 atoms): 2,747 s on 16 vCPUs (AMD EPYC).", "a search for a fragment's poses among spectators with the learned potential PET-MAD (191 atoms): 3,366 s on 16 vCPUs (Intel Xeon).", "a search for spectators' places around a held fragment with the learned potential PET-MAD (191 atoms): 376 s on 16 vCPUs (AMD EPYC).", "r²SCAN+rVV10 single point on a slab in our DFT code, with a search for lower electronic states, 4 runs (151 to 191 atoms): 573 to 1,090 s each on 16 vCPUs (AMD EPYC, Intel Xeon).", "optB88-vdW single point on a slab in our DFT code, with a search for lower electronic states, 4 runs (151 to 191 atoms): 146 to 321 s each on 16 vCPUs (AMD EPYC, Intel Xeon).", "RPBE single point on a slab in our DFT code, with a search for lower electronic states, 4 runs (151 to 191 atoms): 81 to 185 s each on 16 vCPUs (AMD EPYC, Intel Xeon).", "rev-vdW-DF2 force constants of an adsorbate by finite differences in our DFT code, 7 runs (191 atoms): 1,033 to 2,215 s each on 16 vCPUs (AMD EPYC, Intel Xeon).", "rev-vdW-DF2 relaxation with a molecule's height held in our DFT code, with the learned potential PET-MAD choosing the steps, 2 runs (191 atoms): 232 to 528 s each on 16 vCPUs (AMD EPYC, Intel Xeon).", "a run of our DFT code that needed more memory, 2 runs (151 to 191 atoms): 503 to 841 s each on 16 vCPUs (Intel Xeon).", "rev-vdW-DF2 single point on a slab in our DFT code, with a search for lower electronic states, 2 runs (151 to 191 atoms): 293 to 298 s each on 32 vCPUs (AMD EPYC)."]}